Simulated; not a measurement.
{"material": "amorphous Zr₅₃Hf₄₇ oxide", "nominal_atomic_percent": {"Hf": 15.67, "O": 66.67, "Zr": 17.67}, "how_its_cells_were_made": "The learned potential PET-MAD-S 1.6 cooled 6 melts of about 102 atoms (starting temperature 4300 to 4500 K) at 95 to 99 K/ps, with its pressure corrected to DFT's, to 45% of their starting temperature, and then to 300 K in a few ps. VASP, in r²SCAN+rVV10 without spin, then relaxed each glass's atoms and volume at 0 K. Springs kept the hot anions from pairing. So fast a quench leaves more disorder than a real glass has, and the composition may really crystallise or unmix.", "cell": "Number 5 of 6. One cell's values scatter about the glass's.", "atoms_in_the_cell": {"Hf": 16, "O": 68, "Zr": 18}, "structure": {"method": "A learned potential's quench, last relaxed in r²SCAN+rVV10 by our DFT code.", "cubic_cell_side_angstrom": 10.8, "positions_angstrom": {"Hf": [[4.72, 8.14, 1.29], [9.0, 1.68, 4.51], [5.85, 3.2, 7.85], [9.29, 9.29, 5.79], [2.2, 2.32, 8.63], [1.47, 0.07, 0.05], [10.26, 9.78, 8.74], [9.58, 10.61, 2.07], [7.25, 4.45, 4.85], [0.34, 5.2, 8.39], [9.55, 3.82, 2.16], [4.73, 4.64, 2.84], [5.01, 8.31, 7.14], [7.19, 8.17, 9.79], [3.19, 5.6, 7.47], [1.25, 0.48, 5.7]], "O": [[5.1, 10.24, 1.9], [4.0, 6.44, 2.63], [8.33, 3.03, 5.87], [5.24, 8.75, 10.15], [5.63, 1.8, 6.39], [10.18, 6.36, 6.96], [3.3, 10.12, 10.57], [1.2, 0.61, 8.93], [6.7, 7.57, 7.91], [8.07, 6.26, 5.29], [1.71, 6.88, 8.25], [9.15, 8.67, 10.29], [4.12, 1.97, 2.03], [8.39, 0.32, 6.06], [6.41, 6.99, 0.64], [9.0, 8.6, 7.66], [9.17, 4.46, 8.15], [0.78, 6.84, 1.96], [10.3, 10.39, 4.11], [2.41, 2.09, 10.73], [10.2, 7.8, 4.58], [3.03, 8.79, 2.53], [7.4, 0.61, 3.8], [8.83, 5.71, 1.52], [6.68, 4.78, 6.9], [4.2, 6.68, 5.95], [4.77, 9.23, 5.31], [10.06, 1.81, 2.72], [5.67, 4.22, 9.67], [4.22, 6.95, 8.49], [8.72, 8.5, 2.25], [2.38, 4.48, 9.19], [0.94, 9.02, 9.88], [2.16, 9.76, 4.57], [1.78, 0.63, 2.0], [1.47, 4.97, 6.5], [2.6, 1.5, 6.74], [0.72, 3.96, 1.55], [7.49, 2.35, 8.62], [3.03, 3.85, 3.8], [3.65, 9.51, 8.06], [0.25, 9.91, 6.82], [3.3, 4.26, 1.22], [0.18, 5.98, 10.32], [8.44, 3.28, 0.42], [0.39, 3.11, 8.27], [5.95, 10.15, 7.49], [4.87, 0.88, 4.19], [10.2, 4.64, 3.95], [5.89, 3.84, 1.39], [7.14, 10.3, 9.73], [8.0, 3.2, 3.36], [3.98, 3.79, 7.0], [2.3, 1.54, 4.2], [9.38, 0.77, 8.67], [1.87, 7.02, 4.43], [7.45, 8.87, 5.07], [5.42, 3.68, 4.51], [8.07, 6.27, 9.6], [0.27, 9.29, 1.58], [5.69, 8.13, 3.14], [5.89, 1.42, 0.09], [6.54, 5.64, 3.32], [3.15, 7.14, 0.27], [7.82, 0.43, 1.36], [4.35, 1.92, 8.94], [10.59, 1.82, 5.85], [10.13, 0.51, 0.24]], "Zr": [[2.13, 2.69, 2.31], [4.47, 2.92, 0.03], [1.83, 5.63, 0.69], [7.5, 7.47, 3.55], [6.29, 10.77, 5.56], [9.36, 2.48, 7.54], [7.22, 5.01, 0.19], [0.91, 8.57, 3.39], [0.26, 5.93, 5.15], [9.93, 7.38, 0.83], [3.83, 7.71, 4.26], [5.11, 10.69, 9.36], [6.11, 1.11, 2.24], [8.17, 6.17, 7.43], [2.79, 8.25, 9.37], [3.37, 10.76, 3.07], [8.14, 1.23, 10.29], [3.88, 2.52, 5.3]]}}, "density": {"method": "The volume that VASP's r²SCAN+rVV10 gave after the learned potential's quench.", "known_error": "It was 4% from the measured density (root mean square) in 45 oxide glasses and dense films.", "g_per_cm3": 7.36}, "thermal_conductivity": {"method": "Calculated by the harmonic theory of Allen and Feldman, in r²SCAN+rVV10 without spin, by our plane-wave PAW DFT code. That relaxed the cell's atoms again at its volume, to 0.003 eV/Å, and found its force constants by perturbation theory, at 500 eV and Γ. They were interpolated to 4×4×4 wavevectors, with the long-ranged forces of the Born charges. A mode's diffusivity sums its couplings to the others by the heat flux, and we gave that sum's delta function a Gaussian's standard deviation of 1.1 meV, which is four spacings of the lower half of the modes. The modes have Bose–Einstein statistics, and the structure is frozen at every temperature. Anharmonicity, the long free paths of sound waves, any electrons' heat and a film's interfaces are left out.", "known_error": "It usually reads low, and it failed its check on films. For about 55 bulk oxide glasses at room temperature, it gave a median 0.8 of the measured value, and 0.65 to 1.1 for eight in ten. About a quarter of those were measured as diffusivities, which we multiplied by our own heat capacities. For 19 oxide and nitride films the median was 0.8 too, but that range was 0.5 to 1.6, and it predicted the changes between one laboratory's films no better than assuming none. In–Zn and In–Ga–Zn oxides read 0.45 to 0.75, and no oxide of Hf or Zr could be checked. Other temperatures are nearly unchecked, and the cold values can be much lower still, as Si₃N₄'s was at 100 K.", "cautions": ["Some of these results are doubtful; see the notes after them."], "at_300_k_w_per_m_k": 0.931, "along_x_y_and_z_at_300_k_w_per_m_k": [0.94, 0.938, 0.914], "by_temperature_w_per_m_k": {"100 K": 0.445, "150 K": 0.629, "200 K": 0.765, "250 K": 0.862, "300 K": 0.931, "400 K": 1.02, "500 K": 1.06, "600 K": 1.09}, "notes_on_the_results": {"cautions": ["In this cell, some interpolated modes away from Γ are imaginary, and are left out."]}}, "dielectric_response": {"method": "Perturbation theory in r²SCAN+rVV10 by our DFT code, on a shifted 2×2×2 mesh, with the ions' part from the harmonic modes at Γ. One soft mode can dominate that part in a cell.", "known_error": "These weren't themselves checked against measurements. In 356 oxide cells both constants were a median 2% above those of a method in VASP, whose static constant erred by about 25% against measured oxides. That one was 1.6 to 1.8 times too high for five of nine films with much La or Zr, and only 0.4 to 0.6 of the four highest measured constants, those of Nb₂O₅, SrTa₂O₆, LaLuO₃ and a bismuth borate.", "electronic_dielectric_constant": 4.58, "static_dielectric_constant": 22.9, "mean_born_charges_e": {"Hf": 5.02, "O": -2.55, "Zr": 5.16}}, "run_times": ["r²SCAN+rVV10 relaxation, perturbation theory with a field and Allen–Feldman sums in our DFT code (102 atoms): 749 s on 16 vCPUs (AMD EPYC)."]}